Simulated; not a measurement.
{"series": "The superlattice extrinsic stacking fault on (1 1 1), with a shift of 1/3[-1 -1 2] on each of two neighbouring planes in L1₂ crystals", "what_changes": "the crystal", "about": "These values are gathered from the members' own records, and the series may have further members that aren't given here. A pair of members is compared in the methods that have both. The methods disagree on it if two put it in opposite orders, each by more than any stated margin, and it's otherwise too close to tell if one is within that margin. Signs are counted likewise. A percentage is null where the mean size is within the margin. Agreement between methods doesn't show that they're right.", "quantities": [{"quantity": "the fault's energy, in mJ/m²", "methods_and_checks": [{"for": ["Al3Sc", "Ni3Si", "Ni3Ga", "Cu3Pd", "Cu3Pt", "Cu3Au", "Ir3Ta", "Pt3Ti"], "about": "r²SCAN relaxed a member in the DFT code, with plane waves and PAW, and any other functional is a single point on that structure, scaled to its own volume but for HSE06 and TASK. This method missed its check against measurements. On 15 faults in eight ordered metals the median error was 41% (57 mJ/m²), 13 were too high, seven of them twofold or more, and only 52 of 75 pairs were in the right order."}, {"for": ["Ni3Al", "Ni3Fe", "Pt3Co"], "about": "This method missed its check against measurements. On 15 faults in eight ordered metals the median error was 41% (57 mJ/m²), 13 were too high, seven of them twofold or more, and only 52 of 75 pairs were in the right order."}], "members": [{"member": "Al3Sc", "r2SCAN": 141.0, "PBEsol": 157.0, "RPBE": 128.0, "LDA": 176.0}, {"member": "Ni3Al"}, {"member": "Ni3Si", "r2SCAN": 436.0, "PBEsol": 439.0, "RPBE": 398.0, "LDA": 454.0}, {"member": "Ni3Fe"}, {"member": "Ni3Ga", "r2SCAN": 121.0, "PBEsol": 99.5, "RPBE": 87.5, "LDA": 97.7}, {"member": "Cu3Pd", "r2SCAN": 10.8, "PBEsol": 20.7, "RPBE": 17.5, "LDA": 18.3}, {"member": "Cu3Pt", "r2SCAN": 90.5, "PBEsol": 90.8, "RPBE": 84.4, "LDA": 91.9}, {"member": "Cu3Au", "r2SCAN": 38.2, "PBEsol": 49.2, "RPBE": 33.8, "LDA": 52.6}, {"member": "Ir3Ta", "r2SCAN": 71.3, "PBEsol": 47.4, "RPBE": 54.0, "LDA": 41.7}, {"member": "Pt3Ti", "r2SCAN": -78.2, "PBEsol": -76.3, "RPBE": -74.4, "LDA": -80.3}, {"member": "Pt3Co"}]}]}